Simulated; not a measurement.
{"formula": "Sr5Mg2Sb5F", "space_group": "Cmcm", "property": "electric field gradients and quadrupole couplings", "method": {"name": "r²SCAN+rVV10", "program": "dft", "known_error": "In our tests on 74 crystals, 83 quadrupole couplings of various elements lay typically 10% from the measured ones, and within 25% four times in five, though small ones can be far off."}, "notes": ["The gradients are for atoms at rest. Vzz is the tensor's principal value of largest size. A coupling is the size of eQVzz/h, for the isotope's tabulated quadrupole moment Q (Stone, IAEA, INDC(NDS)-0833, 2021). A site's number counts its element's sites in the structure's order.", "Spin–orbit coupling is left out, which can move the gradients at and beside Sb. In our tests it moved some heavy elements' by next to nothing, and Bi's in Bi₂Se₃ by over half."], "caution": "The crystal's structure or ground state is in some doubt; see the notes after the results.", "structure": {"cell": {"a": 4.774, "b": 22.218, "c": 14.769}, "sites": [["Sr", "4a", 0, 0, 0], ["Sr", "4c", 0, 0.0968, 0.25], ["Sr", "4c", 0, 0.8997, 0.25], ["Sr", "8f", 0, 0.2724, 0.1218], ["Mg", "8f", 0, 0.3672, 0.5841], ["Sb", "4c", 0, 0.7049, 0.25], ["Sb", "8f", 0, 0.1499, 0.516], ["Sb", "8f", 0, 0.4935, 0.6545], ["F", "4c", 0, 0.3451, 0.25]], "relaxed_in": "r²SCAN+rVV10", "starting_structure": "a guess, made by putting other elements into another crystal's structure, and relaxing or resizing it with learned potentials"}, "values": {"sites": {"Sr1": {"Vzz_1e21_V_per_m2": 3.91, "asymmetry": 0.46, "isotope": "87Sr", "quadrupole_coupling_size_MHz": 28.8, "highest_NQR_line_MHz": 4.72}, "Sr2": {"Vzz_1e21_V_per_m2": 4.49, "asymmetry": 0.28, "isotope": "87Sr", "quadrupole_coupling_size_MHz": 33.1, "highest_NQR_line_MHz": 5.48}, "Sr3": {"Vzz_1e21_V_per_m2": 2.89, "asymmetry": 0.49, "isotope": "87Sr", "quadrupole_coupling_size_MHz": 21.3, "highest_NQR_line_MHz": 3.48}, "Sr4": {"Vzz_1e21_V_per_m2": -2.01, "asymmetry": 0.08, "isotope": "87Sr", "quadrupole_coupling_size_MHz": 14.8, "highest_NQR_line_MHz": 2.47}, "Mg": {"Vzz_1e21_V_per_m2": 0.8, "asymmetry": 0.65, "isotope": "25Mg", "quadrupole_coupling_size_MHz": 3.84, "highest_NQR_line_MHz": 1.08}, "Sb1": {"Vzz_1e21_V_per_m2": -8.04, "asymmetry": 0.75, "Vzz_axis": "along a", "isotope": "121Sb", "quadrupole_coupling_size_MHz": 106, "highest_NQR_line_MHz": 29.1}, "Sb2": {"Vzz_1e21_V_per_m2": -10.2, "asymmetry": 0.26, "Vzz_axis": "at 88° to its shortest bond (to Mg)", "isotope": "121Sb", "quadrupole_coupling_size_MHz": 134, "highest_NQR_line_MHz": 39.7}, "Sb3": {"Vzz_1e21_V_per_m2": 42.3, "asymmetry": 0.23, "Vzz_axis": "along c (towards a neighbouring Sb)", "isotope": "121Sb", "quadrupole_coupling_size_MHz": 556, "highest_NQR_line_MHz": 165}, "F": {"Vzz_1e21_V_per_m2": 1.56, "asymmetry": 0.07}}}, "ground_state": {"method": "r²SCAN+rVV10", "program": "dft", "energy_above_hull_meV_per_atom": 0, "magnetic_order": "none"}, "notes_on_the_results": {"notes": ["By Löwdin's projections, Sb1's p orbital along the axis of Vzz holds 1.42 electrons, and the two across it 1.42 each on average; Sb2's p orbital along the axis of Vzz holds 1.48 electrons, and the two across it 1.43 each on average; Sb3's p orbital along the axis of Vzz holds 0.96 electrons, and the two across it 1.45 each on average. These counts move charge from anions to cations, so they compare only between sites with like neighbours, and to about 0.03 electron. In our tests such counts followed large changes of a gradient, but not always those of about 10%.", "At Sr1, Sr2, Sr3, Sr4, Mg and F, a coarser mesh of k-points may change the gradient by up to a quarter, or by 0.04 × 10²¹ V/m² where it is small.", "The remaining notes are on the crystal's structure and ground state.", "The ground state's bands, in r²SCAN+rVV10, touch or overlap only slightly, and that functional can close a real gap."]}, "run_times": {"this_property": ["r²SCAN+rVV10 single point with electric field gradients, 2 runs (26 atoms): 30 s (80 k-points) and 39 s (144 k-points) on 16 vCPUs (AMD EPYC).", "r²SCAN+rVV10 single point (26 atoms, 144 k-points): 53 s on 16 vCPUs (AMD EPYC).", "Together these used 33 vCPU-minutes."]}}